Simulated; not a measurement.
{"formula": "ScHf2Ti3N6", "space_group": "C2/m", "property": "optical response and colour of a metal", "method": {"name": "r²SCAN", "program": "dft", "known_error": "In our tests on 21 metals, its reflectance near 633 nm missed the measured one by 4 percentage points in the median, but by 19 to 28 in copper, TiN and AuAl₂, and in an earlier test by 38 in VN."}, "notes": ["The spectrum is that of independent particles, without local fields or spin–orbit coupling. The free electrons' damping isn't calculated, but taken as 0.1 eV. The transitions between bands are smeared by 0.1 eV, and their lifetimes, which would smooth peaks and dips, are left out.", "A reflectance is a flat surface's at normal incidence, and the colour is that of its mirror reflection in daylight. They and ε are means over polarisations. The film is free-standing and has that mean ε, and the sunlight is AM1.5G. The sphere is far smaller than the wavelength, and a value for a range is a mean over photon energy. The dip is the lowest clear local minimum from 390 to 750 nm, and its place is only rough.", "The lowest plasmon is taken as the first energy at which ε₁ rises through zero with an ε₂ under 2, or under 5 if that zero is sharp. The strongest peak of energy loss can lie far higher. Over 8 eV ε₁ often grazes zero, so the plasmon can be many eV wide, and another zero could have counted. Its energy hasn't been tested against measurement."], "values": {"unscreened_plasma_energy_of_free_electrons_eV": 5.79, "least_unscreened_plasma_energy_over_polarisations_eV": 5.22, "polarisation_of_plasmon_and_onset": "in the direction in which the crystal conducts best", "lowest_plasmon_eV": 15.28, "interband_onset_eV": null, "reflectance_percent": {"450 nm": 22, "550 nm": 66, "633 nm": 80, "650 nm": 81}, "permittivity_at_633_nm": {"ε1": -8.4, "ε2": 3.5}, "dip_in_reflectance": {"wavelength_nm": 390, "reflectance_percent": 14}, "interband_ε2": {"0.5 eV": 45, "0.75 eV": 43, "1 eV": 16, "1.25 eV": 8.0, "1.5 eV": 5.1, "2 eV": 3.0, "3 eV": 2.5, "5 eV": 5.5}, "plasmonic_quality_−ε1/ε2_at_633_nm": 2.4, "colour_CIELAB": {"L*": 85, "a*": -2, "b*": 46, "C*": 46}, "sunlight_absorbed_by_an_opaque_piece_percent": 27, "daylight_through_a_10_nm_film_percent": 68, "width_of_hyperbolic_range_eV": 0.0, "absorption_of_a_small_sphere_in_water_um2_per_um3": {"400 to 700 nm": 46, "700 to 1350 nm": 2.6}, "mean_interband_ε2_from_800_to_2500_nm": 22}, "structure": {"cell": {"a": 13.479, "b": 3.103, "c": 6.187, "beta": 103}, "sites": [["Sc", "2a", 0, 0, 0], ["Hf", "4i", 0.3353, 0, 0.6695], ["Ti", "2c", 0, 0, 0.5], ["Ti", "4i", 0.3362, 0, 0.1687], ["N", "4i", 0.1651, 0, 0.5878], ["N", "4i", 0.1692, 0, 0.0785], ["N", "4i", 0.4982, 0, 0.2558]], "relaxed_in": "r²SCAN", "starting_structure": "a calculated one from the Alexandria database"}, "ground_state": {"method": "r²SCAN", "program": "dft", "energy_above_hull_meV_per_atom": 35, "magnetic_order": "none"}, "notes_on_the_results": {"notes": ["The free electrons' plasma energy is 5.79 eV (6.3 along b, 5.8 at 34° from c and 5.2 at 21° from a). The plasmon is given for light polarised in the direction in which the crystal conducts best. That polarisation's ε₁ first rises through zero at 2.67 eV, but with an ε₂ of 2.2 that is too damped to count as a plasmon. With such a loss a zero counts only if its width is under a fifth of its energy, and this one's width is 0.59 eV. The lowest zero that is sharp, or has little loss, is the plasmon at 15.28 eV.", "Up to 8 eV, the mean ε₂ of the transitions between bands has a local peak of 9.0 at 6.2 eV. For light polarised in the direction in which the crystal conducts best, the ε₂ of the transitions between bands is already over 1 at 0.3 eV, the lowest energy that is looked at, so no onset is given. A clear window, in which it stays under 1 just above the plasmon, is looked for only where the plasmon lies under 5 eV.", "At 633 nm, depending on the polarisation, the reflectance runs from 74 to 83%, a contrast of 9 points.", "Between 0.5 and 5 eV, a small sphere of it in water absorbs with its most prominent peak at 2.31 eV, where its cross-section for each volume is 93 μm² per μm³ and ε is −3.4 + 2.2i for the polarisation that absorbs most. The sphere's plasmon needs ε₁ near −3.5 and a small ε₂.", "From 7.63 eV to 8 eV, the highest that is looked at, ε₁ is negative for one polarisation and positive for another, and that is the widest of several such stretches. But to count as hyperbolic it has to be larger in size than ε₂ in both, and no such range is 0.05 eV wide. Within that stretch it comes nearest at 7.80 eV, where ε is −0.48 + 7.1i at 46° from a and 0.72 + 6.5i at 33° from c."]}, "run_times": {"this_property": ["r²SCAN single point with independent-particle optics (12 atoms, 576 k-points, 144-point k-mesh for the optics, 140 bands, k·p interpolation between the k-points): 45 s on 16 vCPUs (AMD EPYC)."]}}